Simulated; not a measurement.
{"property": "capture of carriers at a defect's level", "host": "hexagonal La₂O₃", "formula": "La2O3", "space_group": "P-3m1", "defect": "C on a site of O", "symbol": "C_O", "level": "(0/-1)", "series": ["Capture at the levels of C_O in hexagonal La₂O₃", "Capture at the (0/-1) level of C_O in hexagonal La₂O₃, alone and with a neighbouring defect", "Capture at the (0/-1) level of defects on a site of O in hexagonal La₂O₃", "Capture at the (0/-1) level of C on an anion's site, in several hosts"], "method": "Every value is calculated by DFT, and not measured, in our plane-wave PAW DFT code. Each is under its method's name: the screened hybrid HSE06; DD-r²SCAN, which is r²SCAN with a share of 1/ε∞ = 0.225 of unscreened exact exchange; the middle-range hybrid HISS; or plain r²SCAN, whose gap is too narrow. The cell has 120 sites, on r²SCAN's lattice, with one mean-value k-point and smooth cutoffs centred on 510 eV (HSE06 and HISS) and 540 eV (DD-r²SCAN and r²SCAN). Each charge's start came from a search of many sites, shapes and spins in r²SCAN and HSE06, on an earlier build. HSE06 relaxed those starts. To find two states that a downhill path joins, one charge's structure is then given the other charge and relaxed. Each method relaxed both states at those spins, and followed each along the line through the minima, with closed shells kept unpolarised. Lower electronic states were searched for at both minima's structures, and not at the other points. The points take a looser SCF tolerance than the default, which moved a test's energy by under 0.2 meV. Where the carrier leaves its orbital on the defect, the difference of the two curves is extended as a straight line. Levels have Kumagai and Oba's correction (Phys. Rev. B 89, 195205), and count from that method's own band edges. The ions beyond the cell are added, as a second vibration that a point charge displaces, to the relaxation energies, Huang–Rhys factors, light, barriers and cross-sections. Cross-sections follow Alkauskas, Yan and Van de Walle (Phys. Rev. B 90, 075202), on each method's anharmonic curves. All take HSE06's electron–phonon coupling with the bands within 26 meV of the edge, uncorrected for the cell's charge, and a point charge's Sommerfeld factor at HSE06's harmonic mean mass. That analysis is by our own code. There is no spin–orbit coupling, dispersion term, vibrational entropy or narrowing of the gap by vibrations.", "lab_check": {"result": "This kind missed most of the marks that were set before it was compared with measurements. Only its levels passed. The figures are HSE06's, mostly for Si, Ge and GaN, and no gate oxide or silicon nitride was checked.", "levels": "Passed in HSE06 and DD-r²SCAN, and missed in the other two. 55 of 57 were found, and missed by 0.13 eV on average (10% of the gap), and by up to 0.67. DD-r²SCAN's missed by 0.13, HISS's by 0.18 and r²SCAN's by 0.28. Differences within a host missed by 0.14 eV, which is 90% of their mean size, though those over 0.2 eV had the right sign in 93% of pairs. The only three in oxides (Ga₂O₃ and ZnO) were all about 0.4 eV too shallow (34 to 71% of their depth). HSE06's gaps of GaN and AlN are 8% too narrow, and the other hybrids' 5 to 16% too wide. Oxides' gaps may be further off.", "relaxation_energies": "Missed. 20 were too large by 0.17 eV on average (53% of the measured mean), as an offset and not a factor, and the other hybrids' were larger still. In GaN about 0.07 eV of that comes from how the measured ones are defined. Changes within a host were good to 28%, and those over 0.1 eV had the right sign in 96% of pairs. Ten phonon energies were 37% too low, largely as they leave out the ions beyond the cell.", "light": "Missed. All 16 energies were too low, by 0.45 eV on average (17%; DD-r²SCAN's missed by 12% and HISS's by 11%) and by up to 1.3 in ZnO, though changes over 0.2 eV within a host all had the right sign. Ten widths in GaN were within 11% on average, but their order was unreliable.", "cross_sections": "Missed badly. 30 of 44 got a value. The 16 that release under three times their relaxation energy were off by a median factor of 10, and by up to 10⁵. The other 14 were off by a median factor of about 6,000, and by up to 10¹⁰ or more, nearly all too low, as were all 7 at attractive centres.", "barriers": "Missed. The cross-sections' own had a value for only 11, which missed by 0.02 eV on average, or as much as their size. Of the 16 classical barriers on the curves, 8 were under 0.1 eV, and the rest were 0.12 to 2.3 eV. So a high barrier or a small cross-section here doesn't show that the real capture is slow."}, "known_error": "A random sample, of 69 levels of 25 defects, was repeated in HSE06 in a cell about twice as large, at one k-point. In gaps over 2 eV the levels moved by 0.3% of the gap on average, the relaxation energies by 1.5% of their mean and the barriers by 5% of theirs. In narrower gaps those were 1.3%, 7% and 27%, the last mostly in a few cases. Cross-sections typically moved under twofold, but at worst by over 10⁵ (in Ge). By the later, fuller set of those repeats, about one in nine distances between the minima, and one in seven Huang–Rhys factors, moved by 10% or more. Searching 26 crossings in all coordinates changed their barriers by about 20% of their mean, and lowered 5 by over 0.1 eV. In a small cell, VASP's HSE06 repeated 172 sums of the two relaxation energies to 0.3% of their mean in the wider gaps, and to 0.5% in the narrower. In one more it ended in another electronic state, and was 55% higher. A barrier that rests on an extended curve is rough. Searching 61 defects again, with three times the random moves, found a lower state at 7 of their 183 stable charges (4%).", "definitions": "Q is the mass-weighted distance along the straight line from the higher charge's minimum (x = 0) to the lower's (x = 1). A charge's relaxation energy is its energy at the other's structure above its own minimum. Its phonon energy is from the cell's curvature along Q about that minimum, and its Huang–Rhys factor counts the phonons in its relaxation. A barrier on the curves is the least classical energy at which the two states meet, with the carrier at its band's edge. Tunnelling or a crossing off the line can make a real activation energy far lower, and a repulsive centre's field adds to it. Marcus's is (released − λ)²/4λ, for the mean relaxation energy λ, where the two are within twofold. A capture is inverted if it releases more than the final charge's relaxation energy. Light's energies are vertical ones, between the level and that band's edge. They're given where they lie in the gap and both charges keep the carrier on the defect, and don't show that it glows. A width is at half height, for a Gaussian. It takes one vibration along the line for all those in the cell, and so is narrower than they would give wherever soft and stiff ones both take part. A cross-section is for direct capture by many phonons alone, into one final structure, and is the coefficient over √(3kT/m), with the density-of-states mass. It leaves out capture through excited or hydrogen-like states, other vibrations, Auger capture and light, so a real one can be far larger. The carrier is taken to be in its band, though many oxides trap holes by themselves. A host's atom between the sites, with an empty site beside it, has sometimes just swung aside by about 1 Å, with its bonds whole. A small v is a vacancy.", "notes_with_values_in_HSE06_unless_they_name_another_method": ["In this host HSE06 traps a hole with no defect, about 0.29 eV from its band's edge. So a defect binds one only by as much as its level is deeper than that.", "Some of these results are doubtful; see the notes after them."], "band_gap_eV": {"HSE06": 5.24, "DD-r²SCAN": 6.03, "HISS": 5.89, "r²SCAN": 4.23}, "level_above_valence_band_eV": {"HSE06": 3.0, "DD-r²SCAN": 3.56, "HISS": 3.7, "r²SCAN": 2.3}, "distance_between_the_minima_u½Å": {"HSE06": 2.45, "DD-r²SCAN": 2.45, "HISS": 2.41, "r²SCAN": 2.35}, "longest_move_of_an_atom_Å": {"HSE06": 0.08, "DD-r²SCAN": 0.08, "HISS": 0.08, "r²SCAN": 0.07}, "part_of_each_relaxation_energy_from_ions_beyond_the_cell_eV": 0.31, "states": [{"charge": 0, "net_spin_μB": 2, "structure_in_HSE06": "One C lies on a 6-fold site of O, with 6 La at 2.78 to 2.80 Å and 6 O at 3.13 to 3.20 Å. Only an atom's twelve nearest neighbours are counted, and others may be as near as the last.", "relaxation_energy_eV": {"HSE06": 0.74, "DD-r²SCAN": 0.75, "HISS": 0.78, "r²SCAN": 0.69}, "phonon_energy_meV": {"HSE06": 25, "DD-r²SCAN": 25, "HISS": 26, "r²SCAN": 24}, "Huang_Rhys_factor": {"HSE06": 22.0, "DD-r²SCAN": 23.0, "HISS": 23.0, "r²SCAN": 21.0}}, {"charge": -1, "net_spin_μB": 1, "structure_in_HSE06": "One C lies on a 6-fold site of O, with 6 La at 2.73 to 2.74 Å and 6 O at 3.20 to 3.21 Å. Only an atom's twelve nearest neighbours are counted, and others may be as near as the last.", "relaxation_energy_eV": {"HSE06": 0.75, "DD-r²SCAN": 0.76, "HISS": 0.79, "r²SCAN": 0.7}, "phonon_energy_meV": {"HSE06": 25, "DD-r²SCAN": 25, "HISS": 26, "r²SCAN": 25}, "Huang_Rhys_factor": {"HSE06": 23.0, "DD-r²SCAN": 23.0, "HISS": 23.0, "r²SCAN": 21.0}}], "electron_capture": {"reaction": "C_O(0) + e⁻ → C_O(-1)", "centre": "neutral", "energy_released_eV": {"HSE06": 2.24, "DD-r²SCAN": 2.48, "HISS": 2.19, "r²SCAN": 1.92}, "Marcus's_barrier_eV": {"HSE06": 0.74, "DD-r²SCAN": 0.97, "HISS": 0.64, "r²SCAN": 0.54}, "emitted_light_eV": {"HSE06": 1.48, "DD-r²SCAN": 1.71, "HISS": 1.41, "r²SCAN": 1.22}, "its_width_at_0_K_eV": {"HSE06": 0.41, "DD-r²SCAN": 0.42, "HISS": 0.42, "r²SCAN": 0.4}, "absorbed_light_that_frees_the_carrier_eV": {"HSE06": 2.98, "DD-r²SCAN": 3.23, "HISS": 2.97, "r²SCAN": 2.61}, "direct_multiphonon_cross_section_at_300_K_cm²": {"HSE06": 2.2e-24, "DD-r²SCAN": "under 1e-24", "HISS": 1.5e-23, "r²SCAN": 1.6e-22}, "in_HSE06": {"coupling_eV_per_u½Å": 0.0034, "coupling_taken_at": "C_O(0)", "Sommerfeld_factor_at_300_K": 1.0, "coefficient_at_300_K_cm³_per_s": 2.5e-17, "cross_section_cm²": {"150 K": "under 1e-24", "450 K": 5e-23}, "its_activation_energy_near_300_K_eV": 0.18}}, "hole_capture": {"reaction": "C_O(-1) + h⁺ → C_O(0)", "centre": "attractive", "energy_released_eV": {"HSE06": 3.0, "DD-r²SCAN": 3.56, "HISS": 3.7, "r²SCAN": 2.3}, "barrier_rests_on_an_extended_curve_in": "HSE06, DD-r²SCAN, HISS and r²SCAN", "barrier_on_the_curves_eV": {"DD-r²SCAN": "over 2.5", "HISS": "over 2.5"}, "Marcus's_barrier_eV": {"HSE06": 1.71, "DD-r²SCAN": "over 2.5", "HISS": "over 2.5", "r²SCAN": 0.93}, "emitted_light_eV": {"HSE06": 2.26, "DD-r²SCAN": 2.8, "HISS": 2.92, "r²SCAN": 1.61}, "its_width_at_0_K_eV": {"DD-r²SCAN": 0.41, "r²SCAN": 0.4}, "absorbed_light_that_frees_the_carrier_eV": {"HSE06": 3.75, "DD-r²SCAN": 4.32, "HISS": 4.48, "r²SCAN": 3.0}, "doubts_on_the_cross_section": "In HSE06 the capture releases over three times its relaxation energy, where one vibration gives far too little, and other routes usually take over. An attractive centre often captures much faster through its hydrogen-like states.", "direct_multiphonon_cross_section_at_300_K_cm²": {"HSE06": "under 1e-24", "DD-r²SCAN": "under 1e-24", "HISS": "under 1e-24", "r²SCAN": 1.9e-23}, "in_HSE06": {"coupling_eV_per_u½Å": 0.0077, "coupling_taken_at": "C_O(0)", "Sommerfeld_factor_at_300_K": 8.5}}, "agreement_between_methods": {"the_level_lies": {"in the gap's upper half": "HSE06, DD-r²SCAN, HISS and r²SCAN"}, "the_lower_barrier_on_the_curves_is": {"the electron's": "HSE06, DD-r²SCAN, HISS and r²SCAN"}, "the_electron's_capture_is": {"inverted": "HSE06, DD-r²SCAN, HISS and r²SCAN"}, "the_hole's_capture_is": {"inverted": "HSE06, DD-r²SCAN, HISS and r²SCAN"}, "range_of_λ_among_the_hybrids_as_percent_of_its_mean": 5}, "atoms_in_HSE06": {"orbital_that_takes_the_carrier": "By Löwdin's projections at x = 0.5 and one k-point, which can make like atoms differ, it has 57% on C1 (mostly p), 8% on La1 (mostly d), 8% on La2 (mostly d), 6% on La6 (mostly d) and 6% on La5 (mostly d), and 1% on the half of the atoms that is furthest from the defect.", "bonds_and_near_distances_that_change_most_Å_from_0_to_-1": ["La3–C1 2.799 → 2.729", "La4–C1 2.799 → 2.729", "La6–C1 2.799 → 2.742", "La5–C1 2.799 → 2.742", "La1–O7 2.418 → 2.475", "La2–O8 2.418 → 2.475"], "columns": "atom | place at x = 0, in Å from the defect's middle | move to x = 1, in Å | moments at x = 0 and 1, in μB | Bader charges likewise", "nearest_atoms": ["C1 | 0.00 0.00 0.00 | 0.00 0.00 0.00 | 1.26 0.61 | -1.28 -1.72", "La1 | 2.01 -1.13 1.56 | -0.05 0.01 -0.03 | 0.12 0.06 | 2.10 2.07", "La2 | -2.01 1.13 -1.56 | 0.05 -0.01 0.03 | 0.12 0.06 | 2.10 2.07", "La3 | 2.01 1.17 -1.55 | -0.05 -0.05 0.02 | 0.07 0.06 | 2.10 2.07", "La4 | -2.01 -1.17 1.55 | 0.05 0.04 -0.02 | 0.07 0.06 | 2.10 2.07", "La5 | -0.03 -2.32 -1.56 | 0.03 0.05 0.03 | 0.09 0.05 | 2.10 2.07", "La6 | 0.03 2.32 1.56 | -0.03 -0.05 -0.03 | 0.09 0.05 | 2.10 2.07", "O1 | 1.94 -1.13 -2.17 | 0.05 -0.03 -0.06 | 0.02 0.01 | -1.40 -1.40", "O2 | -1.94 1.13 2.17 | -0.05 0.03 0.06 | 0.02 0.01 | -1.40 -1.40", "O3 | 0.01 -2.25 2.19 | -0.01 -0.03 0.04 | 0.02 0.01 | -1.40 -1.40", "O4 | -0.01 2.25 -2.19 | 0.01 0.03 -0.04 | 0.02 0.01 | -1.40 -1.40", "O5 | 1.99 1.15 2.23 | 0.00 0.01 0.00 | 0.00 0.01 | -1.40 -1.40", "O6 | -1.99 -1.15 -2.23 | 0.00 -0.01 0.00 | 0.00 0.01 | -1.40 -1.40", "O7 | 1.99 -1.14 3.97 | -0.01 0.01 0.03 | 0.00 0.00 | -1.40 -1.40", "O8 | -1.99 1.14 -3.97 | 0.01 -0.01 -0.03 | 0.00 0.00 | -1.40 -1.40"]}, "curves_in_HSE06": {"columns": "x | Q in u½Å | the cell's energy in eV above its own minimum, of C_O(0) | of C_O(-1). Brackets mark a point that the curve leaves out, as one charge's electrons are changing their state there or before it, and a dash one that wasn't obtained.", "points": ["-2.43 | -5.95 | 2.601 | (4.757)", "-1.79 | -4.37 | 1.401 | 3.376", "-1.17 | -2.87 | 0.601 | 2.065", "-0.57 | -1.39 | 0.140 | 1.082", "0.00 | 0.00 | 0.000 | 0.443", "0.25 | 0.61 | 0.027 | 0.250", "0.50 | 1.22 | 0.109 | 0.111", "0.75 | 1.84 | 0.245 | 0.028", "1.00 | 2.45 | (0.432) | 0.000", "1.56 | 3.82 | (1.015) | 0.141", "2.16 | 5.28 | – | 0.602", "2.76 | 6.76 | – | 1.402", "3.39 | 8.31 | – | 2.600"]}, "host_crystal": {"primitive_cell_Å": ["3.9352 0.0000 0.0000", "-1.9676 3.4080 0.0000", "0.0000 0.0000 6.1270"], "supercell_matrix": [[2, 4, 0], [2, -2, 0], [-1, -2, -2]], "nearest_image_Å": 13.6, "means_over_directions_in_r²SCAN": {"optical_permittivity": 4.45, "static_permittivity": 26.2, "mean_longitudinal_optical_phonon_meV": 64}, "masses_of_one_band_and_valley_in_HSE06": {"electron": {"density_of_states": 1.0, "harmonic_mean": 1.0}, "hole": {"density_of_states": 2.3, "harmonic_mean": 1.9}}}, "notes_on_the_results": {"notes_with_values_in_HSE06_unless_they_name_another_method": ["In HSE06 and HISS the carrier changes its orbital on the defect between the minima. The curves keep to one orbital, so barriers beyond that change are less sure."]}, "run_times": ["HSE06 relaxation and search for lower electronic states in our DFT code, 3 runs (120 atoms): 37 to 56 s each on one H100.", "HSE06 in our DFT code: both charges' relaxations, the points of both curves, and the searches for lower electronic states (120 atoms): 347 s on one H100.", "HSE06 relaxation of the perfect supercell, and band edges in the primitive cell, in our DFT code (120 atoms): 19 s on one H200.", "HSE06 electron–phonon couplings with the band edges in our DFT code (120 atoms): 292 s on one H100.", "DD-r²SCAN in our DFT code: both charges' relaxations, the points of both curves, and the searches for lower electronic states (120 atoms): 496 s on one H100.", "DD-r²SCAN relaxation of the perfect supercell, and band edges in the primitive cell, in our DFT code (120 atoms): 19 s on one H200.", "HISS in our DFT code: both charges' relaxations, the points of both curves, and the searches for lower electronic states (120 atoms): 381 s on one H100.", "HISS relaxation of the perfect supercell, and band edges in the primitive cell, in our DFT code (120 atoms): 31 s on one H200.", "r²SCAN in our DFT code: both charges' relaxations, the points of both curves, and the searches for lower electronic states (120 atoms): 2,525 s on 32 vCPUs (AMD EPYC 9755).", "r²SCAN relaxation of the perfect supercell, and band edges in the primitive cell, in our DFT code (120 atoms): 18 s on 32 vCPUs (AMD EPYC)."]}